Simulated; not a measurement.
{"formula": "Na4La2Br9", "space_group": "P-3c1", "property": "relaxed structure and formation energy", "method": {"name": "r²SCAN+rVV10", "program": "dft", "known_error": "On compounds with a large volume per atom in our tests, it missed measured formation enthalpies by 0.06 eV per atom and volumes by 1.7% on average. Its competing phases and elements may have used any of our builds. Put on one zero, their energies agreed within 0.13 meV per atom in nine of ten, but about one magnetic run in fifty ended in another state."}, "notes": ["A learned potential took the relaxation's first steps, and DFT finished it. No distortion of lower symmetry was looked for, except any that an order of spins or orbitals brings, so the crystal may be unstable against one.", "The hull is built from a list of measured and predicted phases of these elements, in the same method. Most of those were relaxed by a learned potential and then loosely by DFT, which in a few left the potential's cell as it was.", "A label such as Na1 counts that element's sites, in the structure's order.", "The formation energy is relative to bcc Na, double hcp La and solid Br₂.", "Our list of phases has no other structure of this formula, so none was compared.", "r²SCAN+rVV10 can choose the wrong magnetic order, or give one to a crystal that really has none."], "caution": "Some of these results are doubtful; see the notes after them.", "structure": {"cell": {"a": 7.467, "c": 19.702}, "sites": [["Na", "4d", "1/3", "2/3", 0.0136], ["Na", "4d", "1/3", "2/3", 0.3246], ["La", "4c", 0, 0, 0.1564], ["Br", "6f", 0.3259, 0, 0.25], ["Br", "12g", 0.0218, 0.3578, 0.9162]], "relaxed_in": "r²SCAN+rVV10", "before_relaxation": {"source": "a calculated one from the Alexandria database", "space_group": "P-3c1", "cell": {"a": 7.623, "c": 20.372}, "sites": [["Na", "4d", "1/3", "2/3", 0.0152], ["Na", "4d", "1/3", "2/3", 0.3249], ["La", "4c", 0, 0, 0.1573], ["Br", "6f", 0.3163, 0, 0.25], ["Br", "12g", 0.025, 0.3528, 0.9151]]}}, "values": {"formation_energy_eV_per_atom": -1.934, "energy_above_hull_meV_per_atom": 59, "cohesive_energy_eV_per_atom": 3.69, "band_gap_eV": 1.2, "gap_is_direct": false, "least_direct_gap_eV": 1.26, "density_g_per_cm3": 3.8, "volume_Å3_per_atom": 31.71, "magnetic_order": "ferromagnetic", "kind_of_order_is_decided_in_this_method": false, "net_moment_μB_per_formula_unit": 1.0, "dimensions_of_bonding": 3, "is_polar": false, "nearest_neighbours_Å": {"Na–Br": 2.91, "La–Br": 2.96}, "neighbours": {"Na1": "6 Br (3 at 2.91 and 3 at 3.01 Å) [NaBr₆ octahedron, angles 84 to 99°]", "Na2": "6 Br (3 at 2.91 and 3 at 2.94 Å) [NaBr₆ octahedron, angles 86 to 97°]", "La": "6 Br (3 at 2.96 and 3 at 3.05 Å) and 1 La at 3.69 Å [LaBr₆ octahedron, angles 85 to 99°]", "Br1": "2 Na at 2.91 Å and 2 La at 3.05 Å", "Br2": "3 Na (1 at 2.91, 1 at 2.94 and 1 at 3.01 Å) and 1 La at 2.96 Å"}, "shortest_distances_of_other_pairs_Å": {"Na–Na": 3.73}, "lowest_mixture_of_other_formulas": [{"formula": "NaBr", "space_group": "Fm-3m", "share_of_atoms": 0.533, "formation_energy_eV_per_atom": -1.8, "structure_is_from": "the Materials Project"}, {"formula": "La2Br5", "space_group": "P2_1/m", "share_of_atoms": 0.467, "formation_energy_eV_per_atom": -2.213, "structure_is_from": "the Materials Project"}], "energy_above_that_mixture_meV_per_atom": 59}, "notes_on_the_results": {"notes": ["Another state ties with parallel spins, which are shown by convention.", "Through its 6 Br, Na1 shares a face with 1 Na, edges with 3 Na, and corners with 3 Na (Na–Br–Na 133°) and 6 La. Through its 6 Br, Na2 shares a face with 1 Na, edges with 3 La, and corners with 6 Na (Na–Br–Na 127 to 133°) and 3 La. Through its 6 Br, La shares a face with 1 La, edges with 3 Na, and corners with 9 Na.", "The magnetic order is undecided, since the lowest states are too close to rank with confidence.", "The gap depends on the order: in r²SCAN+rVV10 and on the same k-points, another state, with opposed spins and no net moment, has a gap that is 0.05 eV wider.", "The band gap runs from the top of the valence bands at a point near k = (0.2, 0, 0) in the majority spin to the bottom of the conduction bands at M in the other. At their nearest, the two edges' k-points lie 0.29 Å⁻¹ apart. The least direct gap within one spin lies at M. Here k is in the reciprocal axes of the conventional cell.", "Where a spin is spread over several atoms, as here, the gap in r²SCAN+rVV10 was typically about half of HSE06's in our tests."]}, "run_times": {"relaxation_and_ground_state": ["The learned potential PET-MAD, first guess at the structure, which DFT may not use (30 atoms): 25 s on 4 vCPUs (AMD EPYC).", "r²SCAN+rVV10 single point, 10 runs (spin-polarised): from 9 s to 39 s (both of those: 60 atoms, 8 k-points, light settings) on 16 vCPUs, summing to 3.7 min.", "r²SCAN+rVV10 single point, 4 runs (30 atoms, 9 k-points, light settings): from 7 s to 43 s (spin-polarised) on 4 vCPUs, summing to 83 s.", "r²SCAN+rVV10 relaxation (30 atoms, 36 k-points, spin-polarised, 6 steps): 30 s on 16 vCPUs (Intel Xeon).", "r²SCAN+rVV10 single point with band energies, 2 runs (30 atoms, 50 k-points, bands at 16 k-points, spin-polarised): 15 to 67 s each on 16 vCPUs.", "Together these used 97 vCPU-minutes."]}}